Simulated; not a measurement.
{"formula": "ZrNiIrSn", "space_group": "F-43m", "property": "relaxed structure and formation energy", "method": {"name": "r²SCAN", "program": "dft", "known_error": "On alloys and other crystals with few anions or none in our tests, it missed measured formation enthalpies by 0.05 eV per atom and volumes by 1.5% on average. Its competing phases and elements may have used any of our builds. Put on one zero, their energies agreed within 0.13 meV per atom in nine of ten, but about one magnetic run in fifty ended in another state."}, "notes": ["A learned potential took the relaxation's first steps, and DFT finished it. No distortion of lower symmetry was looked for, except any that an order of spins or orbitals brings, so the crystal may be unstable against one.", "The values with spin–orbit coupling rest on a further run, with no atom moved. All the others leave it out.", "The hull is built from a list of measured and predicted phases of these elements, in the same method. Most of those were relaxed by a learned potential and then loosely by DFT, which in a few left the potential's cell as it was.", "In our tests the cohesive energies of 22 transition metals missed by 0.4 eV per atom on average, and a compound carries its elements' errors in proportion.", "The states at the Fermi level are averaged over about 0.1 eV.", "Our list of phases has no other structure of this formula, so none was compared.", "r²SCAN puts grey tin, the reference for Sn, about 0.1 eV per atom too far below white tin, the metal (against the real difference in Mehl et al., arXiv:2010.07168). So a metal's formation energy can be about 0.1 eV too high for each Sn atom, as our fit to measured intermetallics also finds, with a wide scatter. That changes its energy above the hull only where elemental Sn is a competing phase.", "This is the lowest state found from seven collinear starts."], "structure": {"cell": {"a": 6.422}, "sites": [["Zr", "4a", 0, 0, 0], ["Ni", "4c", 0.25, 0.25, 0.25], ["Ir", "4d", 0.75, 0.75, 0.75], ["Sn", "4b", 0.5, 0.5, 0.5]], "relaxed_in": "r²SCAN", "before_relaxation": {"source": "a calculated one from the Alexandria database", "space_group": "F-43m", "cell": {"a": 6.478}, "sites": [["Zr", "4a", 0, 0, 0], ["Ni", "4c", 0.25, 0.25, 0.25], ["Ir", "4d", 0.75, 0.75, 0.75], ["Sn", "4b", 0.5, 0.5, 0.5]]}}, "values": {"formation_energy_eV_per_atom": -0.551, "energy_above_hull_meV_per_atom": 135, "cohesive_energy_eV_per_atom": 5.73, "band_gap_eV": 0.0, "states_at_fermi_level_per_eV_per_atom": 0.72, "unenhanced_sommerfeld_coefficient_mJ_per_K2_per_mol_of_atoms": 1.71, "density_g_per_cm3": 11.56, "volume_Å3_per_atom": 16.55, "magnetic_order": "none", "formation_energy_with_spin_orbit_eV_per_atom": -0.541, "band_gap_with_spin_orbit_eV": 0.0, "states_at_fermi_level_with_spin_orbit_per_eV_per_atom": 0.74, "dimensions_of_bonding": 3, "is_polar": false, "nearest_neighbours_Å": {"Ni–Sn": 2.78, "Zr–Ir": 2.78, "Zr–Ni": 2.78}, "neighbours": {"Zr": "4 Ni at 2.78 Å, 4 Ir at 2.78 Å and 6 Sn at 3.21 Å", "Ni": "4 Sn at 2.78 Å, 4 Zr at 2.78 Å and 6 Ir at 3.21 Å", "Ir": "4 Zr at 2.78 Å, 4 Sn at 2.78 Å and 6 Ni at 3.21 Å", "Sn": "4 Ni at 2.78 Å, 4 Ir at 2.78 Å and 6 Zr at 3.21 Å"}, "lowest_mixture_of_other_formulas": [{"formula": "ZrNiSn", "space_group": "F-43m", "share_of_atoms": 0.469, "formation_energy_eV_per_atom": -0.754, "structure_is_from": "the Materials Project"}, {"formula": "Zr2Ir5Sn", "space_group": "Pbam", "share_of_atoms": 0.25, "formation_energy_eV_per_atom": -0.793, "structure_is_by_analogy": true}, {"formula": "Ni3Sn2", "space_group": "Pnma", "share_of_atoms": 0.156, "formation_energy_eV_per_atom": -0.215, "structure_is_from": "the Materials Project"}, {"formula": "ZrIr3", "space_group": "Pm-3m", "share_of_atoms": 0.125, "formation_energy_eV_per_atom": -0.802, "structure_is_from": "the Materials Project"}], "energy_above_that_mixture_meV_per_atom": 135}, "notes_on_the_results": {"notes": ["The formation energy is relative to ω-Zr (lower in r²SCAN than its usual form), ferromagnetic fcc Ni, fcc Ir and grey Sn."]}, "run_times": {"relaxation_and_ground_state": ["The learned potential PET-OMat, first guess at the structure, which DFT may not use (4 atoms): 8 s on 4 vCPUs (Intel Xeon).", "r²SCAN single point, 12 runs: from 7 s (4 atoms, 8×8×8 k-mesh, light settings) to 27 s (8 atoms, 256 k-points, spin-polarised, light settings) on 4 vCPUs (Intel Xeon), summing to 3.0 min.", "r²SCAN relaxation, 2 runs (4 atoms): 8 s (8×8×8 k-mesh, 4 steps) and 23 s (15×15×15 k-mesh, 2 steps) on 4 vCPUs (Intel Xeon).", "r²SCAN relaxation, 4 runs (4 atoms, 15×15×15 k-mesh, spin-polarised, 2 steps): 13 to 21 s each on 16 vCPUs (Intel Xeon), summing to 70 s.", "r²SCAN single point with band energies (4 atoms, 9×9×9 k-mesh, bands at 132 k-points): 11 s on 4 vCPUs (Intel Xeon).", "r²SCAN single point with density of states (4 atoms, 13×13×13 k-mesh): 18 s on 4 vCPUs (Intel Xeon).", "r²SCAN+SOC single point with density of states (4 atoms, 13×13×13 k-mesh): 8 s on 16 vCPUs (AMD EPYC).", "Together these used 37 vCPU-minutes."]}}